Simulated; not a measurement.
{"formula": "BaPuO4(OH)·H2O", "space_group": "P-1", "property": "magnetic ground state among collinear orders", "method": {"name": "r²SCAN", "program": "dft", "known_error": "On compounds of Ce, Yb and the actinides in our tests, it told rightly whether a magnet has a net moment or is an antiferromagnet in 29 of 41, and gave moments to 30 of 43 that have no magnetic order."}, "notes": ["The moments are spins alone, and a site's is that within a sphere whose radius is about 0.4 of its atom's shortest bond.", "A label such as Pu1 counts that element's sites, in the structure's order.", "The values with spin–orbit coupling rest on a further run, with no atom moved and the spins started along c. All the others leave it out. A small change in an actinide's spin doesn't show that the coupling matters little.", "A partly filled 5f shell has several states in r²SCAN, and a calculation can end in one that is up to 0.1 eV per atom above the lowest, with another gap and another ranking of the magnetic orders.", "The moments on plutonium are the spins alone, without the orbital moment, which opposes the spin and is usually as large or larger. The real moments on plutonium, and their order, may be quite different, or they may vanish.", "r²SCAN puts the filled 5f levels of plutonium too high and the empty ones too low, so the real gap may be much wider than r²SCAN's, as it was by 1.5 to 2 eV in our tests of three dioxides.", "With spin–orbit coupling a gap in r²SCAN is usually too narrow, so it needn't be nearer the real one than the gap without."], "caution": "Some of these results are doubtful; see the notes after them.", "structure": {"cell": {"a": 6.743, "b": 6.986, "c": 7.397, "alpha": 89.56, "beta": 65.64, "gamma": 66.13}, "sites": [["Ba", "2i", 0.2092, 0.46, 0.1672], ["Pu", "1a", 0, 0, 0], ["Pu", "1h", 0.5, 0.5, 0.5], ["O", "2i", 0.0766, 0.2316, 0.9803], ["O", "2i", 0.2115, 0.4922, 0.5392], ["O", "2i", 0.2483, 0.8409, 0.0701], ["O", "2i", 0.2926, 0.8651, 0.6598], ["O", "2i", 0.3198, 0.082, 0.3267], ["O", "2i", 0.4656, 0.4348, 0.7522], ["H", "2i", 0.2635, 0.9539, 0.5628], ["H", "2i", 0.3451, 0.9638, 0.2378], ["H", "2i", 0.4774, 0.0626, 0.3149]], "relaxed_in": "r²SCAN", "starting_structure": "a guess, made by putting other elements into another crystal's structure, and relaxing or resizing it with learned potentials"}, "values": {"magnetic_order": "ferrimagnetic", "kind_of_order_is_decided_in_this_method": true, "net_moment_μB_per_formula_unit": 0.0, "site_moments_μB": {"Pu1": 0.97, "Pu2": -0.95, "O1": -0.05, "O2": 0.04, "O3": -0.05, "O6": 0.04}, "with_spin_orbit": {"sizes_of_spin_moments_μB": {"Pu": 0.9}}, "without_it_on_the_same_k_points": {"sizes_of_spin_moments_μB": {"Pu": 0.96}}, "list_of_orders": [{"order": "spins opposed in all of the Pu1–Pu2 pairs at 4.20 Å, none at 6.02 Å, all at 6.15 Å and all of the Pu1–Pu1 pairs at 6.99 Å", "energy_meV_per_magnetic_atom": -1.0}, {"order": "the ground state's order (spins opposed in all of the Pu1–Pu2 pairs at 4.20 Å, all at 6.02 Å, all at 6.15 Å and none of the Pu1–Pu1 pairs at 6.99 Å)", "energy_meV_per_magnetic_atom": -0.9}, {"order": "spins opposed in all of the Pu1–Pu2 pairs at 4.20 Å, none at 6.02 Å, none at 6.15 Å and all of the Pu1–Pu1 pairs at 6.99 Å", "energy_meV_per_magnetic_atom": -0.8}, {"order": "parallel spins", "energy_meV_per_magnetic_atom": 0}]}, "ground_state": {"method": "r²SCAN", "program": "dft", "energy_above_hull_meV_per_atom": 6}, "notes_on_the_results": {"notes": ["By their coarse meshes of k-points, the list's energies can be several meV off.", "Its opposed Pu moments are equal, as in an antiferromagnet, and it counts as ferrimagnetic only because no symmetry relates their sites. Spins are opposed in all of the Pu1–Pu2 pairs at 4.20 Å and in all at 6.02 Å.", "No state is clearly lower than this one, of those found from 13 collinear starts. The list's distances and energies, per Pu, are from rougher runs with fewer k-points, on the structure relaxed from parallel spins. With the full k-points, and relaxed only where that promised a gain, this state lies 0.9 meV per Pu below parallel spins. Relaxing this order promised next to no gain, so its structure is the one to which the parallel start relaxed. The list leaves out further states, from −0.7 up."]}}